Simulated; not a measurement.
{"property": "capture of carriers at a defect's level", "host": "α-Al₂O₃", "formula": "Al2O3", "space_group": "R-3c", "defect": "N on a site of O next to an interstitial Cu", "symbol": "N_O–Cu_i", "level": "(-1/-2)", "method": "Every value is calculated by DFT, and not measured, in our plane-wave PAW DFT code. Each is under its method's name: the screened hybrid HSE06; DD-r²SCAN, which is r²SCAN with a share of 1/ε∞ = 0.322 of unscreened exact exchange; the middle-range hybrid HISS; or plain r²SCAN, whose gap is too narrow. The cell has 190 sites, on r²SCAN's lattice, with one mean-value k-point and smooth cutoffs centred on 510 eV (HSE06 and HISS) and 540 eV (DD-r²SCAN and r²SCAN). Each charge's start came from a search of many sites, shapes and spins in r²SCAN and HSE06, on an earlier build. HSE06 relaxed those starts. To find two states that a downhill path joins, one charge's structure is then given the other charge and relaxed. Each method relaxed both states at those spins, and followed each along the line through the minima, with closed shells kept unpolarised. Lower electronic states were searched for at both minima's structures, and not at the other points. The points take a looser SCF tolerance than the default, which moved a test's energy by under 0.2 meV. Where the carrier leaves its orbital on the defect, the difference of the two curves is extended as a straight line. Levels have Kumagai and Oba's correction (Phys. Rev. B 89, 195205), and count from that method's own band edges. The ions beyond the cell are added, as a second vibration that a point charge displaces, to the relaxation energies, Huang–Rhys factors, light, barriers and cross-sections. Cross-sections follow Alkauskas, Yan and Van de Walle (Phys. Rev. B 90, 075202), on each method's anharmonic curves. All take HSE06's electron–phonon coupling with the bands within 26 meV of the edge, uncorrected for the cell's charge, and a point charge's Sommerfeld factor at HSE06's harmonic mean mass. That analysis is by our own code. There is no spin–orbit coupling, dispersion term, vibrational entropy or narrowing of the gap by vibrations.", "lab_check": {"result": "This kind missed most of the marks that were set before it was compared with measurements. Only its levels passed. The figures are HSE06's, mostly for Si, Ge and GaN, and no gate oxide or silicon nitride was checked.", "levels": "Passed in HSE06 and DD-r²SCAN, and missed in the other two. 55 of 57 were found, and missed by 0.13 eV on average (10% of the gap), and by up to 0.67. DD-r²SCAN's missed by 0.13, HISS's by 0.18 and r²SCAN's by 0.28. Differences within a host missed by 0.14 eV, which is 90% of their mean size, though those over 0.2 eV had the right sign in 93% of pairs. The only three in oxides (Ga₂O₃ and ZnO) were all about 0.4 eV too shallow (34 to 71% of their depth). HSE06's gaps of GaN and AlN are 8% too narrow, and the other hybrids' 5 to 16% too wide. Oxides' gaps may be further off.", "relaxation_energies": "Missed. 20 were too large by 0.17 eV on average (53% of the measured mean), as an offset and not a factor, and the other hybrids' were larger still. In GaN about 0.07 eV of that comes from how the measured ones are defined. Changes within a host were good to 28%, and those over 0.1 eV had the right sign in 96% of pairs. Ten phonon energies were 37% too low, largely as they leave out the ions beyond the cell.", "light": "Missed. All 16 energies were too low, by 0.45 eV on average (17%; DD-r²SCAN's missed by 12% and HISS's by 11%) and by up to 1.3 in ZnO, though changes over 0.2 eV within a host all had the right sign. Ten widths in GaN were within 11% on average, but their order was unreliable.", "cross_sections": "Missed badly. 30 of 44 got a value. The 16 that release under three times their relaxation energy were off by a median factor of 10, and by up to 10⁵. The other 14 were off by a median factor of about 6,000, and by up to 10¹⁰ or more, nearly all too low, as were all 7 at attractive centres.", "barriers": "Missed. The cross-sections' own had a value for only 11, which missed by 0.02 eV on average, or as much as their size. Of the 16 classical barriers on the curves, 8 were under 0.1 eV, and the rest were 0.12 to 2.3 eV. So a high barrier or a small cross-section here doesn't show that the real capture is slow."}, "known_error": "A random sample, of 69 levels of 25 defects, was repeated in HSE06 in a cell about twice as large, at one k-point. In gaps over 2 eV the levels moved by 0.3% of the gap on average, the relaxation energies by 1.5% of their mean and the barriers by 5% of theirs. In narrower gaps those were 1.3%, 7% and 27%, the last mostly in a few cases. Cross-sections typically moved under twofold, but at worst by over 10⁵ (in Ge). By the later, fuller set of those repeats, about one in nine distances between the minima, and one in seven Huang–Rhys factors, moved by 10% or more. Searching 26 crossings in all coordinates changed their barriers by about 20% of their mean, and lowered 5 by over 0.1 eV. In a small cell, VASP's HSE06 repeated 172 sums of the two relaxation energies to 0.3% of their mean in the wider gaps, and to 0.5% in the narrower. In one more it ended in another electronic state, and was 55% higher. A barrier that rests on an extended curve is rough. Searching 61 defects again, with three times the random moves, found a lower state at 7 of their 183 stable charges (4%).", "definitions": "Q is the mass-weighted distance along the straight line from the higher charge's minimum (x = 0) to the lower's (x = 1). A charge's relaxation energy is its energy at the other's structure above its own minimum. Its phonon energy is from the cell's curvature along Q about that minimum, and its Huang–Rhys factor counts the phonons in its relaxation. A barrier on the curves is the least classical energy at which the two states meet, with the carrier at its band's edge. Tunnelling or a crossing off the line can make a real activation energy far lower, and a repulsive centre's field adds to it. Marcus's is (released − λ)²/4λ, for the mean relaxation energy λ, where the two are within twofold. A capture is inverted if it releases more than the final charge's relaxation energy. Light's energies are vertical ones, between the level and that band's edge. They're given where they lie in the gap and both charges keep the carrier on the defect, and don't show that it glows. A width is at half height, for a Gaussian. It takes one vibration along the line for all those in the cell, and so is narrower than they would give wherever soft and stiff ones both take part. A cross-section is for direct capture by many phonons alone, into one final structure, and is the coefficient over √(3kT/m), with the density-of-states mass. It leaves out capture through excited or hydrogen-like states, other vibrations, Auger capture and light, so a real one can be far larger. The carrier is taken to be in its band, though many oxides trap holes by themselves. A host's atom between the sites, with an empty site beside it, has sometimes just swung aside by about 1 Å, with its bonds whole. A small v is a vacancy.", "notes_with_values_in_HSE06_unless_they_name_another_method": ["Some of these results are doubtful; see the notes after them."], "band_gap_eV": {"HSE06": 8.11, "DD-r²SCAN": 10.15, "HISS": 9.45, "r²SCAN": 7.15}, "level_above_valence_band_eV": {"HSE06": 7.72, "DD-r²SCAN": 9.03, "HISS": 8.56, "r²SCAN": 6.85}, "distance_between_the_minima_u½Å": {"HSE06": 3.52, "DD-r²SCAN": 4.73, "HISS": 4.06, "r²SCAN": 4.78}, "longest_move_of_an_atom_Å": {"HSE06": 0.34, "DD-r²SCAN": 0.47, "HISS": 0.42, "r²SCAN": 0.49}, "part_of_each_relaxation_energy_from_ions_beyond_the_cell_eV": 0.39, "states": [{"charge": -1, "net_spin_μB": 1, "structure_in_HSE06": "One N lies on a 4-fold site of O, with 4 Al at 1.86 to 2.01 Å and 1 Cu at 1.93 Å. One Cu lies between the sites, with 1 N at 1.93 Å, 5 O at 2.01 to 2.44 Å and 4 Al at 2.12 to 2.60 Å. Those two atoms are 1.93 Å apart. Of the host's other atoms, these have drawn apart: Al–O from 1.86 to 2.53 Å.", "relaxation_energy_eV": {"HSE06": 1.7, "DD-r²SCAN": 2.09, "HISS": 1.98, "r²SCAN": 1.82}, "phonon_energy_meV": {"HSE06": 30, "DD-r²SCAN": 28, "HISS": 30, "r²SCAN": 28}, "Huang_Rhys_factor": {"HSE06": 47.0, "DD-r²SCAN": 65.0, "HISS": 56.0, "r²SCAN": 55.0}}, {"charge": -2, "net_spin_μB": 0, "structure_in_HSE06": "One N lies on a 4-fold site of O, with 4 Al at 1.86 to 2.02 Å and 1 Cu at 1.94 Å. One Cu lies between the sites, with 1 N at 1.94 Å, 4 O at 2.05 to 2.64 Å and 5 Al at 2.10 to 2.66 Å. Those two atoms are 1.94 Å apart. Of the host's other atoms, these have drawn apart: Al–O from 1.86 to 2.85 Å.", "relaxation_is_a_rough_one_from_an_extended_curve_in": "HSE06 and r²SCAN", "relaxation_energy_eV": {"HSE06": 1.35, "DD-r²SCAN": 1.56, "HISS": 1.59, "r²SCAN": 1.29}, "phonon_energy_meV": {"HSE06": 28, "DD-r²SCAN": 25, "HISS": 27, "r²SCAN": 30}, "Huang_Rhys_factor": {"HSE06": 37.0, "DD-r²SCAN": 50.0, "HISS": 48.0, "r²SCAN": 34.0}}], "electron_capture": {"reaction": "N_O–Cu_i(-1) + e⁻ → N_O–Cu_i(-2)", "centre": "repulsive", "energy_released_eV": {"HSE06": 0.39, "DD-r²SCAN": 1.12, "HISS": 0.89, "r²SCAN": 0.3}, "barrier_on_the_curves_eV": {"DD-r²SCAN": 0.05}, "Marcus's_barrier_eV": {"HSE06": 0.21, "DD-r²SCAN": 0.07, "HISS": 0.11, "r²SCAN": 0.25}, "absorbed_light_that_frees_the_carrier_eV": {"HSE06": 2.09, "DD-r²SCAN": 3.21, "HISS": 2.87, "r²SCAN": 2.12}, "direct_multiphonon_cross_section_at_300_K_cm²": {"HSE06": 1.6e-18, "DD-r²SCAN": 1.2e-15, "HISS": 1.1e-16}, "its_range_among_the_hybrids_in_decades": 2.9, "in_HSE06": {"coupling_eV_per_u½Å": 0.13, "coupling_taken_at": "N_O–Cu_i(-2)", "Sommerfeld_factor_at_300_K": 0.011, "coefficient_at_300_K_cm³_per_s": 3e-11, "cross_section_cm²": {"150 K": 1.3e-20, "450 K": 1.6e-17}, "its_activation_energy_near_300_K_eV": 0.16}}, "hole_capture": {"reaction": "N_O–Cu_i(-2) + h⁺ → N_O–Cu_i(-1)", "centre": "attractive", "energy_released_eV": {"HSE06": 7.72, "DD-r²SCAN": 9.03, "HISS": 8.56, "r²SCAN": 6.85}, "barrier_on_the_curves_eV": {"HSE06": "over 2.5", "DD-r²SCAN": "over 2.5", "HISS": "over 2.5", "r²SCAN": "over 2.5"}, "Marcus's_barrier_eV": {"HSE06": "over 2.5", "DD-r²SCAN": "over 2.5", "HISS": "over 2.5", "r²SCAN": "over 2.5"}, "emitted_light_eV": {"HSE06": 6.02, "DD-r²SCAN": 6.94, "HISS": 6.57, "r²SCAN": 5.03}, "its_width_at_0_K_eV": {"HSE06": 0.67, "DD-r²SCAN": 0.67, "HISS": 0.69, "r²SCAN": 0.64}, "doubts_on_the_cross_section": "In HSE06 the capture releases over three times its relaxation energy, where one vibration gives far too little, and other routes usually take over. An attractive centre often captures much faster through its hydrogen-like states.", "direct_multiphonon_cross_section_at_300_K_cm²": {"HSE06": "under 1e-24", "DD-r²SCAN": "under 1e-24", "HISS": "under 1e-24"}, "in_HSE06": {"coupling_eV_per_u½Å": 0.025, "coupling_taken_at": "N_O–Cu_i(-2)", "Sommerfeld_factor_at_300_K": 31.0}}, "agreement_between_methods": {"the_level_lies": {"in the gap's upper half": "HSE06, DD-r²SCAN, HISS and r²SCAN"}, "the_lower_barrier_on_the_curves_is": {"the electron's": "HSE06, DD-r²SCAN, HISS and r²SCAN"}, "the_electron's_capture_is": {"not inverted": "HSE06, DD-r²SCAN, HISS and r²SCAN"}, "the_hole's_capture_is": {"inverted": "HSE06, DD-r²SCAN, HISS and r²SCAN"}, "range_of_λ_among_the_hybrids_as_percent_of_its_mean": 17}, "atoms_in_HSE06": {"orbital_that_takes_the_carrier": "By Löwdin's projections at x = 0.5 and one k-point, which can make like atoms differ, it has 30% on Al5 (mostly p), 19% on Cu1 (mostly s), 9% on O1 (mostly p), 8% on O4 (mostly p) and 6% on O3 (mostly p), and 4% on the half of the atoms that is furthest from the defect.", "bonds_and_near_distances_that_change_most_Å_from_-1_to_-2": ["Al7–O1 2.745 → 2.299", "O5–Cu1 2.439 → 2.696", "O3–Cu1 2.296 → 2.549", "O4–Cu1 2.416 → 2.637", "O7–Al6 2.066 → 2.253", "O6–Al5 1.908 → 2.059"], "columns": "atom | place at x = 0, in Å from the defect's middle | move to x = 1, in Å | moments at x = 0 and 1, in μB | Bader charges likewise", "nearest_atoms": ["N1 | -0.44 -0.58 0.64 | 0.02 -0.01 -0.02 | 0.01 0.00 | -2.30 -2.30", "Cu1 | 0.44 0.58 -0.64 | 0.23 -0.17 -0.01 | 0.23 0.00 | 0.01 -0.58", "Al1 | -2.07 -0.42 -0.24 | 0.03 0.03 -0.02 | 0.01 0.00 | 2.57 2.57", "Al2 | 0.33 -1.78 1.89 | 0.02 0.01 0.00 | 0.00 0.00 | 2.58 2.58", "Al3 | 0.27 0.93 1.57 | 0.00 0.02 -0.06 | 0.00 0.00 | 2.56 2.56", "Al4 | 0.29 -1.88 -0.71 | -0.02 -0.05 -0.01 | 0.01 0.00 | 2.58 2.57", "O1 | 1.48 -0.84 -1.62 | 0.13 -0.31 -0.03 | 0.12 0.00 | -1.67 -1.71", "O2 | 2.05 1.05 0.62 | 0.03 -0.03 0.08 | 0.01 0.00 | -1.70 -1.70", "Al5 | 0.24 1.09 -2.69 | 0.00 0.10 0.14 | 0.22 0.00 | 2.39 2.33", "O3 | -1.57 0.91 -1.70 | -0.02 0.03 0.00 | 0.09 0.00 | -1.72 -1.74", "O4 | 1.12 2.66 -1.65 | -0.04 0.12 -0.05 | 0.10 0.00 | -1.73 -1.77", "O5 | -0.62 2.38 0.61 | -0.02 0.02 -0.01 | 0.01 0.00 | -1.72 -1.73", "Al6 | 2.69 -0.44 -2.92 | -0.08 0.07 -0.01 | 0.01 0.00 | 2.59 2.58", "O6 | -0.44 -0.28 -3.83 | 0.00 0.01 -0.01 | 0.02 0.00 | -1.74 -1.74", "O7 | 3.58 -1.76 -1.61 | 0.13 -0.03 0.03 | 0.01 0.00 | -1.72 -1.71", "Al7 | 2.70 -3.16 -2.41 | -0.04 0.10 0.06 | 0.00 0.00 | 2.59 2.59"]}, "curves_in_HSE06": {"columns": "x | Q in u½Å | the cell's energy in eV above its own minimum, of N_O–Cu_i(-1) | of N_O–Cu_i(-2). Brackets mark a point that the curve leaves out, as one charge's electrons are changing their state there or before it, and a dash one that wasn't obtained.", "points": ["-1.60 | -5.65 | 2.869 | –", "-1.11 | -3.92 | 1.343 | (2.432)", "-0.68 | -2.40 | 0.569 | (1.706)", "-0.32 | -1.14 | 0.138 | (1.278)", "0.00 | 0.00 | 0.000 | (0.882)", "0.25 | 0.88 | 0.084 | 0.561", "0.50 | 1.76 | 0.332 | 0.272", "0.75 | 2.64 | 0.742 | 0.072", "1.00 | 3.52 | 1.306 | 0.000", "1.35 | 4.77 | 2.364 | 0.159", "1.68 | 5.91 | 3.628 | 0.623", "1.99 | 7.02 | 5.168 | 1.437", "2.29 | 8.08 | 7.020 | 2.660"]}, "host_crystal": {"primitive_cell_Å": ["-4.7596 0.0000 0.0000", "2.3798 -4.1219 0.0000", "-2.3798 1.3740 4.3321"], "supercell_matrix": [[-2, -3, -1], [0, 2, -1], [3, 0, -1]], "nearest_image_Å": 12.7, "means_over_directions_in_r²SCAN": {"optical_permittivity": 3.1, "static_permittivity": 10.1, "mean_longitudinal_optical_phonon_meV": 108}, "masses_of_one_band_and_valley_in_HSE06": {"electron": {"density_of_states": 0.38, "harmonic_mean": 0.38}, "hole": {"density_of_states": 2.1, "harmonic_mean": 0.9}}}, "notes_on_the_results": {"notes_with_values_in_HSE06_unless_they_name_another_method": ["N_O–Cu_i(-1) is never the lowest charge (a negative U), by at least 0.51 eV: 0 and -2 are equal at 7.62 eV from the valence band's edge.", "This N_O–Cu_i(-2) lies 0.61 eV above the lowest that was found at that charge, and so is metastable. The level between the two charges' lowest states is at 7.11 eV from the valence band's edge.", "In r²SCAN an atom ended over 0.25 Å from its start, so the values are for another structure than HSE06's."]}, "run_times": ["HSE06 relaxation and search for lower electronic states in our DFT code, 4 runs (191 atoms): 19 to 31 s each on one H100.", "HSE06 in our DFT code: both charges' relaxations, the points of both curves, and the searches for lower electronic states (191 atoms): 220 s on one H100.", "HSE06 relaxation of the perfect supercell, and band edges in the primitive cell, in our DFT code (190 atoms): 22 s on one H200.", "HSE06 electron–phonon couplings with the band edges in our DFT code (191 atoms): 103 s on one H100.", "DD-r²SCAN in our DFT code: both charges' relaxations, the points of both curves, and the searches for lower electronic states (191 atoms): 260 s on one H100.", "DD-r²SCAN relaxation of the perfect supercell, and band edges in the primitive cell, in our DFT code (190 atoms): 14 s on one H200.", "HISS in our DFT code: both charges' relaxations, the points of both curves, and the searches for lower electronic states (191 atoms): 239 s on one H100.", "HISS relaxation of the perfect supercell, and band edges in the primitive cell, in our DFT code (190 atoms): 28 s on one H200.", "r²SCAN in our DFT code: both charges' relaxations, the points of both curves, and the searches for lower electronic states (191 atoms): 696 s on 32 vCPUs (Intel Xeon 6975P-C).", "r²SCAN relaxation of the perfect supercell, and band edges in the primitive cell, in our DFT code (190 atoms): 12 s on 32 vCPUs (AMD EPYC)."]}